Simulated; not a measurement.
{"formula": "Ni2PtS6", "space_group": "C2/m", "property": "Bader charges", "method": {"name": "r²SCAN+rVV10, with Bader's analysis of the density", "program": "our DFT code", "known_error": "In our tests on over 100 crystals, our DFT code's and VASP's mean charges of an element differed by 0.01 e in the median, and by about 0.3 e at most, in perchlorates, where our DFT code's match a calculation with all the electrons."}, "notes": ["Sites are numbered by element in the order of the structure's list, and are given only where an element's atoms differ by 0.05 e or more.", "A Bader charge is not an oxidation state: in a salt it's usually smaller, and in an alloy it also counts how the atoms share the space.", "Our own script averages the atoms' charges, and gives any maximum of the density on a bond between two like atoms of a non-metal or metalloid to those atoms.", "The values leave out spin–orbit coupling."], "caution": "The crystal's structure or ground state is in some doubt; see the notes after the results.", "values": {"mean_charges_e": {"Ni": 0.75, "Pt": 0.54, "S": -0.34}, "charges_of_unlike_sites_e": {"S1": -0.35, "S2": -0.36, "S3": -0.31}, "mean_basin_volumes_Å3": {"Ni": 9.1, "Pt": 15.4, "S": 21.5}}, "structure": {"cell": {"a": 11.087, "b": 3.383, "c": 9.53, "beta": 114.74}, "sites": [["Ni", "4i", 0.3306, 0, 0.662], ["Pt", "2a", 0, 0, 0], ["S", "4i", 0.019, 0, 0.2577], ["S", "4i", 0.3168, 0, 0.421], ["S", "4i", 0.3366, 0, 0.903]], "relaxed_in": "r²SCAN+rVV10", "starting_structure": "a calculated one from the Alexandria database"}, "ground_state": {"method": "r²SCAN+rVV10", "program": "our DFT code", "energy_above_hull_meV_per_atom": 97, "magnetic_order": "none"}, "notes_on_the_results": {"notes": ["The remaining notes are on the crystal's structure and ground state.", "In r²SCAN+rVV10, a gap as narrow as this crystal's is often half the real one, or less."]}, "run_times": {"this_property": ["Our DFT code, r²SCAN+rVV10 single point with Bader charges (9 atoms, 288 k-points): 12 s on 16 vCPUs (AMD EPYC)."]}}